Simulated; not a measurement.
{"material": "amorphous Nd₀.₉Si₀.₁O₁.₅₅ on GaN", "family": "amorphous insulators on GaN and silicon carbide", "design": {"channel": "GaN", "host": "Nd", "guest": "Si", "share": 0.1, "nitrogen": 0}, "what": "one periodic stack of amorphous Nd₀.₉Si₀.₁O₁.₅₅ and GaN(0001), with two interfaces", "formula": "Ga120Nd36H18N120O71Si4", "method": "Quenched from the melt with the learned potential PET-MAD, and partly relaxed in r²SCAN (our DFT code) with the channel's inner planes held. The barriers use this stack's line-up, HSE06 edges for the channel, and dielectric-dependent PBE0 edges for the vibrating glass. The channel is two mirrored halves, whose backs are capped with hydrogen and face each other across a gap.", "check_against_measurements": {"summary": "Barriers for holes were compared with 18 photoemission values from three groups, mostly of simple oxides on GaN. A change of insulator within one group's values was 0.63 eV off, against 1.03 eV for predicting no change, but among the metal oxides alone it was hardly better than predicting no change. Barriers for electrons failed the same check (1.6 eV off, no better than no change), and oxynitrides, the interface's own dipole and the other properties are unchecked.", "properties": {"barrier for holes": {"bar": "missed, with an error in a change of 0.63 eV, where 0.5 was allowed and predicting no change gives 1.03", "least_change_taken_as_resolved": "0.65 eV"}}, "failed": {"barrier for electrons": "an error in a change of 1.63 eV, against a bar of 0.50 and 1.60 for predicting no change"}}, "known_limit": "Against 12 measured cases on GaN and SiC, ten of this method's conduction edges were within about 0.8 eV, as often high as low. MgO's was about 3 eV too low, and that of an oxide of Al and Ti 1.5 eV too high. So a change in the barrier for electrons between insulators was no better than predicting none. Where our DFT code holds a lanthanide's 4f shell in the core, it uses pslibrary's PAW files with an added f projector. That projector was set by agreement with VASP, so a repeat in VASP isn't wholly independent.", "caveats": ["The learned potential treated Nd as La. DFT has Nd with its 4f shell in the core, so the edges leave out any 4f levels.", "By our own rule, a cell is partly crystallised if its cations' strongest Bragg peak is over half a perfect crystal's. Glassy ones have 0.15 to 0.4 of it, and some lie between.", "The hybrid's gaps of these glasses can miss those of real films by about 2 eV either way. Silica's is 9.9 eV against a measured 8.9 (Afanas'ev and Stesmans, 2000), and MgO's barriers on GaN are 2.3 eV for holes and 0.1 for electrons, against a measured 1.2 and 2.8 (Supardan and colleagues, 2019)."], "quench_ps": 13.8, "partly_crystallised": false, "strongest_bragg_peak_of_the_cations": 0.285, "barriers_ev": {"electrons": 2.46, "holes": -0.323}, "r2scan_gap_at_one_k_point_ev": 1.615, "largest_force_left_ev_angstrom": 0.172, "structure_from_learned_potential": {"lattice_angstrom": [[9.567, 5.524, 0.0], [-9.567, 5.524, 0.0], [0.0, 0.0, 49.25]], "sites_fractional": [["Ga", 0.9962, 0.4935, 0.5703], ["Ga", 0.1673, 0.8275, 0.5704], ["Ga", 0.0007, 0.9969, 0.5708], ["Ga", 0.1661, 0.3314, 0.5623], ["Ga", 0.3368, 0.6699, 0.5688], ["Ga", 0.3346, 0.166, 0.5724], ["Ga", 0.4961, 0.4993, 0.5698], ["Ga", 0.6644, 0.8323, 0.5691], ["Ga", 0.5011, 0.9997, 0.5706], ["Ga", 0.6639, 0.334, 0.5687], ["Ga", 0.8345, 0.6662, 0.562], ["Ga", 0.8341, 0.1591, 0.5702], ["N", 0.1642, 0.6596, 0.557], ["N", 0.333, 0.9986, 0.5579], ["N", 0.167, 0.1637, 0.5572], ["N", 0.331, 0.5011, 0.5557], ["N", 0.5009, 0.8342, 0.5555], ["N", 0.4964, 0.3323, 0.5566], ["N", 0.666, 0.6659, 0.5567], ["N", 0.8343, 0.9945, 0.5566], ["N", 0.669, 0.1669, 0.5576], ["N", 0.834, 0.4986, 0.5559], ["N", 0.0031, 0.8328, 0.5562], ["N", 0.997, 0.3283, 0.5561], ["Ga", 0.1664, 0.6659, 0.5172], ["Ga", 0.3339, 0.0002, 0.5178], ["Ga", 0.1673, 0.1644, 0.5166], ["Ga", 0.3344, 0.5019, 0.5158], ["Ga", 0.5001, 0.8342, 0.5164], ["Ga", 0.4988, 0.3325, 0.5171], ["Ga", 0.665, 0.6668, 0.5161], ["Ga", 0.8336, 0.9994, 0.517], ["Ga", 0.6666, 0.1659, 0.5174], ["Ga", 0.8334, 0.4981, 0.5158], ["Ga", 0.0025, 0.8352, 0.5161], ["Ga", 0.9979, 0.3326, 0.5161], ["N", 0.0, 0.5, 0.504], ["N", 0.1667, 0.8333, 0.504], ["N", 0.0, 0.0, 0.504], ["N", 0.1667, 0.3333, 0.504], ["N", 0.3333, 0.6667, 0.504], ["N", 0.3333, 0.1667, 0.504], ["N", 0.5, 0.5, 0.504], ["N", 0.6667, 0.8333, 0.504], ["N", 0.5, 0.0, 0.504], ["N", 0.6667, 0.3333, 0.504], ["N", 0.8333, 0.6667, 0.504], ["N", 0.8333, 0.1667, 0.504], ["Ga", 0.0, 0.5, 0.4642], ["Ga", 0.1667, 0.8333, 0.4642], ["Ga", 0.0, 0.0, 0.4642], ["Ga", 0.1667, 0.3333, 0.4642], ["Ga", 0.3333, 0.6667, 0.4642], ["Ga", 0.3333, 0.1667, 0.4642], ["Ga", 0.5, 0.5, 0.4642], ["Ga", 0.6667, 0.8333, 0.4642], ["Ga", 0.5, 0.0, 0.4642], ["Ga", 0.6667, 0.3333, 0.4642], ["Ga", 0.8333, 0.6667, 0.4642], ["Ga", 0.8333, 0.1667, 0.4642], ["N", 0.1667, 0.6667, 0.4512], ["N", 0.3333, 1.0, 0.4512], ["N", 0.1667, 0.1667, 0.4512], ["N", 0.3333, 0.5, 0.4512], ["N", 0.5, 0.8333, 0.4512], ["N", 0.5, 0.3333, 0.4512], ["N", 0.6667, 0.6667, 0.4512], ["N", 0.8333, 1.0, 0.4512], ["N", 0.6667, 0.1667, 0.4512], ["N", 0.8333, 0.5, 0.4512], ["N", 0.0, 0.8333, 0.4512], ["N", 1.0, 0.3333, 0.4512], ["Ga", 0.1667, 0.6667, 0.4115], ["Ga", 0.3333, 1.0, 0.4115], ["Ga", 0.1667, 0.1667, 0.4115], ["Ga", 0.3333, 0.5, 0.4115], ["Ga", 0.5, 0.8333, 0.4115], ["Ga", 0.5, 0.3333, 0.4115], ["Ga", 0.6667, 0.6667, 0.4115], ["Ga", 0.8333, 1.0, 0.4115], ["Ga", 0.6667, 0.1667, 0.4115], ["Ga", 0.8333, 0.5, 0.4115], ["Ga", 0.0, 0.8333, 0.4115], ["Ga", 1.0, 0.3333, 0.4115], ["N", 0.0, 0.5, 0.3985], ["N", 0.1667, 0.8333, 0.3985], ["N", 0.0, 0.0, 0.3985], ["N", 0.1667, 0.3333, 0.3985], ["N", 0.3333, 0.6667, 0.3985], ["N", 0.3333, 0.1667, 0.3985], ["N", 0.5, 0.5, 0.3985], ["N", 0.6667, 0.8333, 0.3985], ["N", 0.5, 0.0, 0.3985], ["N", 0.6667, 0.3333, 0.3985], ["N", 0.8333, 0.6667, 0.3985], ["N", 0.8333, 0.1667, 0.3985], ["Ga", 0.0, 0.5, 0.3588], ["Ga", 0.1667, 0.8333, 0.3588], ["Ga", 0.0, 0.0, 0.3588], ["Ga", 0.1667, 0.3333, 0.3588], ["Ga", 0.3333, 0.6667, 0.3588], ["Ga", 0.3333, 0.1667, 0.3588], ["Ga", 0.5, 0.5, 0.3588], ["Ga", 0.6667, 0.8333, 0.3588], ["Ga", 0.5, 0.0, 0.3588], ["Ga", 0.6667, 0.3333, 0.3588], ["Ga", 0.8333, 0.6667, 0.3588], ["Ga", 0.8333, 0.1667, 0.3588], ["N", 0.1667, 0.6667, 0.3458], ["N", 0.3333, 1.0, 0.3458], ["N", 0.1667, 0.1667, 0.3458], ["N", 0.3333, 0.5, 0.3458], ["N", 0.5, 0.8333, 0.3458], ["N", 0.5, 0.3333, 0.3458], ["N", 0.6667, 0.6667, 0.3458], ["N", 0.8333, 1.0, 0.3458], ["N", 0.6667, 0.1667, 0.3458], ["N", 0.8333, 0.5, 0.3458], ["N", 0.0, 0.8333, 0.3458], ["N", 1.0, 0.3333, 0.3458], ["H", 0.3333, 1.0, 0.3251], ["H", 0.1667, 0.1667, 0.3251], ["H", 0.3333, 0.5, 0.3251], ["H", 0.5, 0.8333, 0.3251], ["H", 0.6667, 0.6667, 0.3251], ["H", 0.6667, 0.1667, 0.3251], ["H", 0.8333, 0.5, 0.3251], ["H", 0.0, 0.8333, 0.3251], ["H", 1.0, 0.3333, 0.3251], ["Ga", 0.0041, 0.5039, 0.9974], ["Ga", 0.1751, 0.8351, 0.0002], ["Ga", 0.9977, 0.9919, 0.9975], ["Ga", 0.1654, 0.328, 0.9995], ["Ga", 0.3341, 0.6658, 0.9977], ["Ga", 0.3284, 0.1619, 0.9976], ["Ga", 0.4969, 0.4967, 0.999], ["Ga", 0.6665, 0.8356, 0.0094], ["Ga", 0.5058, 0.0033, 0.9993], ["Ga", 0.6657, 0.3322, 0.9975], ["Ga", 0.8352, 0.6656, 0.0084], ["Ga", 0.8355, 0.1708, 0.008], ["N", 0.1701, 0.6664, 0.0127], ["N", 0.3395, 0.0032, 0.0128], ["N", 0.1608, 0.1586, 0.0125], ["N", 0.3321, 0.4985, 0.0123], ["N", 0.4982, 0.8322, 0.0137], ["N", 0.4985, 0.3309, 0.0118], ["N", 0.6673, 0.6672, 0.0138], ["N", 0.8363, 0.002, 0.0135], ["N", 0.6685, 0.1699, 0.0138], ["N", 0.8332, 0.497, 0.0125], ["N", 0.0036, 0.832, 0.0136], ["N", 0.0021, 0.3375, 0.0133], ["Ga", 0.1673, 0.6667, 0.0522], ["Ga", 0.3341, 0.0015, 0.0523], ["Ga", 0.1671, 0.1661, 0.052], ["Ga", 0.333, 0.5002, 0.052], ["Ga", 0.4958, 0.8328, 0.0537], ["Ga", 0.4991, 0.332, 0.0517], ["Ga", 0.6646, 0.6638, 0.0548], ["Ga", 0.8366, 0.0014, 0.0546], ["Ga", 0.6644, 0.167, 0.0536], ["Ga", 0.8335, 0.4962, 0.0531], ["Ga", 0.0034, 0.8358, 0.0536], ["Ga", 0.0034, 0.3368, 0.0534], ["N", 0.0, 0.5, 0.0657], ["N", 0.1667, 0.8333, 0.0657], ["N", 0.0, 0.0, 0.0657], ["N", 0.1667, 0.3333, 0.0657], ["N", 0.3333, 0.6667, 0.0657], ["N", 0.3333, 0.1667, 0.0657], ["N", 0.5, 0.5, 0.0657], ["N", 0.6667, 0.8333, 0.0657], ["N", 0.5, 0.0, 0.0657], ["N", 0.6667, 0.3333, 0.0657], ["N", 0.8333, 0.6667, 0.0657], ["N", 0.8333, 0.1667, 0.0657], ["Ga", 0.0, 0.5, 0.1055], ["Ga", 0.1667, 0.8333, 0.1055], ["Ga", 0.0, 0.0, 0.1055], ["Ga", 0.1667, 0.3333, 0.1055], ["Ga", 0.3333, 0.6667, 0.1055], ["Ga", 0.3333, 0.1667, 0.1055], ["Ga", 0.5, 0.5, 0.1055], ["Ga", 0.6667, 0.8333, 0.1055], ["Ga", 0.5, 0.0, 0.1055], ["Ga", 0.6667, 0.3333, 0.1055], ["Ga", 0.8333, 0.6667, 0.1055], ["Ga", 0.8333, 0.1667, 0.1055], ["N", 0.1667, 0.6667, 0.1185], ["N", 0.3333, 1.0, 0.1185], ["N", 0.1667, 0.1667, 0.1185], ["N", 0.3333, 0.5, 0.1185], ["N", 0.5, 0.8333, 0.1185], ["N", 0.5, 0.3333, 0.1185], ["N", 0.6667, 0.6667, 0.1185], ["N", 0.8333, 1.0, 0.1185], ["N", 0.6667, 0.1667, 0.1185], ["N", 0.8333, 0.5, 0.1185], ["N", 0.0, 0.8333, 0.1185], ["N", 1.0, 0.3333, 0.1185], ["Ga", 0.1667, 0.6667, 0.1582], ["Ga", 0.3333, 1.0, 0.1582], ["Ga", 0.1667, 0.1667, 0.1582], ["Ga", 0.3333, 0.5, 0.1582], ["Ga", 0.5, 0.8333, 0.1582], ["Ga", 0.5, 0.3333, 0.1582], ["Ga", 0.6667, 0.6667, 0.1582], ["Ga", 0.8333, 1.0, 0.1582], ["Ga", 0.6667, 0.1667, 0.1582], ["Ga", 0.8333, 0.5, 0.1582], ["Ga", 0.0, 0.8333, 0.1582], ["Ga", 1.0, 0.3333, 0.1582], ["N", 0.0, 0.5, 0.1712], ["N", 0.1667, 0.8333, 0.1712], ["N", 0.0, 0.0, 0.1712], ["N", 0.1667, 0.3333, 0.1712], ["N", 0.3333, 0.6667, 0.1712], ["N", 0.3333, 0.1667, 0.1712], ["N", 0.5, 0.5, 0.1712], ["N", 0.6667, 0.8333, 0.1712], ["N", 0.5, 0.0, 0.1712], ["N", 0.6667, 0.3333, 0.1712], ["N", 0.8333, 0.6667, 0.1712], ["N", 0.8333, 0.1667, 0.1712], ["Ga", 0.0, 0.5, 0.2109], ["Ga", 0.1667, 0.8333, 0.2109], ["Ga", 0.0, 0.0, 0.2109], ["Ga", 0.1667, 0.3333, 0.2109], ["Ga", 0.3333, 0.6667, 0.2109], ["Ga", 0.3333, 0.1667, 0.2109], ["Ga", 0.5, 0.5, 0.2109], ["Ga", 0.6667, 0.8333, 0.2109], ["Ga", 0.5, 0.0, 0.2109], ["Ga", 0.6667, 0.3333, 0.2109], ["Ga", 0.8333, 0.6667, 0.2109], ["Ga", 0.8333, 0.1667, 0.2109], ["N", 0.1667, 0.6667, 0.2239], ["N", 0.3333, 1.0, 0.2239], ["N", 0.1667, 0.1667, 0.2239], ["N", 0.3333, 0.5, 0.2239], ["N", 0.5, 0.8333, 0.2239], ["N", 0.5, 0.3333, 0.2239], ["N", 0.6667, 0.6667, 0.2239], ["N", 0.8333, 1.0, 0.2239], ["N", 0.6667, 0.1667, 0.2239], ["N", 0.8333, 0.5, 0.2239], ["N", 0.0, 0.8333, 0.2239], ["N", 1.0, 0.3333, 0.2239], ["H", 0.3333, 1.0, 0.2446], ["H", 0.1667, 0.1667, 0.2446], ["H", 0.3333, 0.5, 0.2446], ["H", 0.5, 0.8333, 0.2446], ["H", 0.6667, 0.6667, 0.2446], ["H", 0.6667, 0.1667, 0.2446], ["H", 0.8333, 0.5, 0.2446], ["H", 0.0, 0.8333, 0.2446], ["H", 1.0, 0.3333, 0.2446], ["O", 0.1371, 0.3101, 0.9633], ["Nd", 0.6691, 0.9188, 0.7351], ["O", 0.8481, 0.1444, 0.6071], ["O", 0.839, 0.6168, 0.7745], ["Nd", 0.7021, 0.2432, 0.7049], ["O", 0.4692, 0.3719, 0.8411], ["O", 0.5251, 0.5244, 0.9628], ["O", 0.3337, 0.1684, 0.6094], ["O", 0.9689, 0.8863, 0.663], ["O", 0.4616, 0.6755, 0.9034], ["O", 0.7472, 0.6803, 0.9163], ["Nd", 0.0274, 0.5883, 0.7544], ["O", 0.858, 0.8342, 0.7189], ["O", 0.8636, 0.8256, 0.8144], ["Nd", 0.3388, 0.252, 0.8052], ["Nd", 0.3043, 0.8921, 0.8158], ["O", 0.2782, 0.0595, 0.6885], ["O", 0.4623, 0.2146, 0.7726], ["O", 0.4734, 0.5126, 0.6052], ["Nd", 0.1064, 0.1273, 0.9321], ["O", 0.5076, 0.833, 0.6522], ["O", 0.185, 0.8509, 0.9635], ["O", 0.931, 0.3931, 0.788], ["Nd", 0.1726, 0.4904, 0.9341], ["O", 0.3691, 0.3235, 0.6749], ["O", 0.6697, 0.3559, 0.6054], ["Nd", 0.5122, 0.3839, 0.6326], ["Nd", 0.0404, 0.5897, 0.8754], ["O", 0.1661, 0.6976, 0.9138], ["O", 0.5125, 0.4976, 0.7874], ["Nd", 0.7814, 0.2758, 0.6309], ["O", 0.4931, 0.2586, 0.716], ["Nd", 0.5323, 0.1922, 0.8622], ["Nd", 0.622, 0.4391, 0.7533], ["O", 0.5151, 0.9837, 0.608], ["Nd", 0.5937, 0.7426, 0.9409], ["O", 0.0146, 0.5199, 0.961], ["O", 0.9759, 0.2595, 0.9141], ["Si", 0.5055, 0.839, 0.6195], ["Nd", 0.3866, 0.589, 0.7608], ["O", 0.9517, 0.9382, 0.9623], ["Nd", 0.3296, 0.8176, 0.6948], ["O", 0.3595, 0.6834, 0.9606], ["Nd", 0.4906, 0.3316, 0.9351], ["O", 0.5554, 0.8138, 0.7746], ["O", 0.1894, 0.9471, 0.7825], ["Nd", 0.4035, 0.4859, 0.8741], ["O", 0.3629, 0.7055, 0.6062], ["O", 0.5021, 0.5227, 0.7295], ["O", 0.2308, 0.669, 0.786], ["Nd", 0.1551, 0.6156, 0.634], ["O", 0.9741, 0.4583, 0.6068], ["O", 0.0056, 0.9783, 0.6074], ["O", 0.8236, 0.467, 0.7232], ["Nd", 0.014, 0.8969, 0.8571], ["Nd", 0.9404, 0.223, 0.868], ["Nd", 0.886, 0.6687, 0.6872], ["O", 0.1357, 0.7571, 0.6638], ["O", 0.8583, 0.9893, 0.8604], ["Nd", 0.1552, 0.5057, 0.8182], ["O", 0.6509, 0.9525, 0.919], ["O", 0.4926, 0.1327, 0.9104], ["O", 0.0657, 0.9169, 0.904], ["Nd", 0.7292, 0.1882, 0.9282], ["O", 0.86, 0.1691, 0.7227], ["O", 0.5392, 0.2168, 0.6663], ["Nd", 0.8456, 0.9695, 0.637], ["O", 0.9323, 0.4073, 0.84], ["Nd", 0.6864, 0.5738, 0.8223], ["O", 0.1559, 0.7866, 0.7265], ["Nd", 0.1796, 0.9667, 0.6366], ["O", 0.8148, 0.1657, 0.8162], ["O", 0.1813, 0.4729, 0.8648], ["O", 0.8423, 0.9938, 0.7714], ["Nd", 0.0602, 0.3691, 0.6925], ["Nd", 0.478, 0.58, 0.6868], ["Si", 0.4175, 0.2157, 0.6864], ["O", 0.5022, 0.9656, 0.8446], ["O", 0.544, 0.005, 0.9637], ["Nd", 0.3218, 0.0468, 0.7434], ["O", 0.6417, 0.8325, 0.6067], ["Nd", 0.7104, 0.9161, 0.8118], ["O", 0.5757, 0.6961, 0.8432], ["Si", 0.8258, 0.3186, 0.8145], ["O", 0.2493, 0.5585, 0.6737], ["O", 0.127, 0.1094, 0.7439], ["Si", 0.7524, 0.5714, 0.8946], ["Nd", 0.0031, 0.2296, 0.7639], ["O", 0.2801, 0.0645, 0.8393], ["O", 0.1273, 0.4478, 0.7378], ["O", 0.7279, 0.1785, 0.8798], ["Nd", 0.61, 0.8836, 0.8748], ["O", 0.8955, 0.3987, 0.6694], ["O", 0.2947, 0.327, 0.9106], ["Nd", 0.3639, 0.9064, 0.9331], ["O", 0.9688, 0.1525, 0.6684], ["O", 0.6687, 0.3205, 0.961], ["Nd", 0.9567, 0.8615, 0.7697], ["O", 0.5981, 0.4379, 0.8901], ["O", 0.6758, 0.5789, 0.6675], ["Nd", 0.0353, 0.0389, 0.7008], ["O", 0.8336, 0.6473, 0.8661], ["O", 0.6878, 0.3307, 0.8185], ["O", 0.1207, 0.7445, 0.8418], ["O", 0.5247, 0.0153, 0.7202], ["O", 0.8562, 0.521, 0.9079], ["O", 0.4556, 0.7313, 0.7171], ["Nd", 0.9864, 0.7343, 0.9374], ["O", 0.1944, 0.3525, 0.7948], ["O", 0.1533, 0.7993, 0.6069], ["O", 0.307, 0.1586, 0.9606]]}, "structure_after_r2scan": {"lattice_angstrom": [[9.567, 5.524, 0.0], [-9.567, 5.524, 0.0], [0.0, 0.0, 49.25]], "sites_fractional": [["Ga", 0.9997, 0.4958, 0.5716], ["Ga", 0.1685, 0.8282, 0.5713], ["Ga", 0.0017, 0.9972, 0.5715], ["Ga", 0.1676, 0.332, 0.5635], ["Ga", 0.3379, 0.6697, 0.5694], ["Ga", 0.336, 0.166, 0.574], ["Ga", 0.4966, 0.4981, 0.5704], ["Ga", 0.6662, 0.8324, 0.5695], ["Ga", 0.5019, 0.9988, 0.5715], ["Ga", 0.6642, 0.3344, 0.5701], ["Ga", 0.8357, 0.6665, 0.5632], ["Ga", 0.8345, 0.1589, 0.5715], ["N", 0.166, 0.6607, 0.5572], ["N", 0.3347, 0.999, 0.5582], ["N", 0.1686, 0.1644, 0.5576], ["N", 0.3319, 0.5014, 0.5558], ["N", 0.5024, 0.8341, 0.5558], ["N", 0.4976, 0.3316, 0.5569], ["N", 0.6671, 0.6657, 0.5568], ["N", 0.8355, 0.9957, 0.5569], ["N", 0.6696, 0.1672, 0.5581], ["N", 0.8357, 0.4988, 0.5567], ["N", 0.0039, 0.833, 0.5565], ["N", 0.998, 0.3291, 0.5569], ["Ga", 0.1665, 0.666, 0.5177], ["Ga", 0.3342, 0.0004, 0.5184], ["Ga", 0.1677, 0.1646, 0.5172], ["Ga", 0.3343, 0.5018, 0.5163], ["Ga", 0.5002, 0.8343, 0.5169], ["Ga", 0.4989, 0.3321, 0.5177], ["Ga", 0.6653, 0.6668, 0.5166], ["Ga", 0.8338, 0.9998, 0.5175], ["Ga", 0.6666, 0.166, 0.5181], ["Ga", 0.8336, 0.498, 0.5166], ["Ga", 0.0025, 0.8351, 0.5167], ["Ga", 0.9981, 0.3327, 0.5169], ["N", 0.0, 0.5, 0.504], ["N", 0.1667, 0.8333, 0.504], ["N", 0.0, 0.0, 0.504], ["N", 0.1667, 0.3333, 0.504], ["N", 0.3333, 0.6667, 0.504], ["N", 0.3333, 0.1667, 0.504], ["N", 0.5, 0.5, 0.504], ["N", 0.6667, 0.8333, 0.504], ["N", 0.5, 0.0, 0.504], ["N", 0.6667, 0.3333, 0.504], ["N", 0.8333, 0.6667, 0.504], ["N", 0.8333, 0.1667, 0.504], ["Ga", 0.0, 0.5, 0.4642], ["Ga", 0.1667, 0.8333, 0.4642], ["Ga", 0.0, 0.0, 0.4642], ["Ga", 0.1667, 0.3333, 0.4642], ["Ga", 0.3333, 0.6667, 0.4642], ["Ga", 0.3333, 0.1667, 0.4642], ["Ga", 0.5, 0.5, 0.4642], ["Ga", 0.6667, 0.8333, 0.4642], ["Ga", 0.5, 0.0, 0.4642], ["Ga", 0.6667, 0.3333, 0.4642], ["Ga", 0.8333, 0.6667, 0.4642], ["Ga", 0.8333, 0.1667, 0.4642], ["N", 0.1667, 0.6667, 0.4512], ["N", 0.3333, 1.0, 0.4512], ["N", 0.1667, 0.1667, 0.4512], ["N", 0.3333, 0.5, 0.4512], ["N", 0.5, 0.8333, 0.4512], ["N", 0.5, 0.3333, 0.4512], ["N", 0.6667, 0.6667, 0.4512], ["N", 0.8333, 1.0, 0.4512], ["N", 0.6667, 0.1667, 0.4512], ["N", 0.8333, 0.5, 0.4512], ["N", 0.0, 0.8333, 0.4512], ["N", 1.0, 0.3333, 0.4512], ["Ga", 0.1667, 0.6667, 0.4115], ["Ga", 0.3333, 1.0, 0.4115], ["Ga", 0.1667, 0.1667, 0.4115], ["Ga", 0.3333, 0.5, 0.4115], ["Ga", 0.5, 0.8333, 0.4115], ["Ga", 0.5, 0.3333, 0.4115], ["Ga", 0.6667, 0.6667, 0.4115], ["Ga", 0.8333, 1.0, 0.4115], ["Ga", 0.6667, 0.1667, 0.4115], ["Ga", 0.8333, 0.5, 0.4115], ["Ga", 0.0, 0.8333, 0.4115], ["Ga", 1.0, 0.3333, 0.4115], ["N", 0.0, 0.5, 0.3985], ["N", 0.1667, 0.8333, 0.3985], ["N", 0.0, 0.0, 0.3985], ["N", 0.1667, 0.3333, 0.3985], ["N", 0.3333, 0.6667, 0.3985], ["N", 0.3333, 0.1667, 0.3985], ["N", 0.5, 0.5, 0.3985], ["N", 0.6667, 0.8333, 0.3985], ["N", 0.5, 0.0, 0.3985], ["N", 0.6667, 0.3333, 0.3985], ["N", 0.8333, 0.6667, 0.3985], ["N", 0.8333, 0.1667, 0.3985], ["Ga", 0.0, 0.5, 0.3588], ["Ga", 0.1667, 0.8333, 0.3588], ["Ga", 0.0, 0.0, 0.3588], ["Ga", 0.1667, 0.3333, 0.3588], ["Ga", 0.3333, 0.6667, 0.3588], ["Ga", 0.3333, 0.1667, 0.3588], ["Ga", 0.5, 0.5, 0.3588], ["Ga", 0.6667, 0.8333, 0.3588], ["Ga", 0.5, 0.0, 0.3588], ["Ga", 0.6667, 0.3333, 0.3588], ["Ga", 0.8333, 0.6667, 0.3588], ["Ga", 0.8333, 0.1667, 0.3588], ["N", 0.1667, 0.6667, 0.3458], ["N", 0.3333, 1.0, 0.3458], ["N", 0.1667, 0.1667, 0.3458], ["N", 0.3333, 0.5, 0.3458], ["N", 0.5, 0.8333, 0.3458], ["N", 0.5, 0.3333, 0.3458], ["N", 0.6667, 0.6667, 0.3458], ["N", 0.8333, 1.0, 0.3458], ["N", 0.6667, 0.1667, 0.3458], ["N", 0.8333, 0.5, 0.3458], ["N", 0.0, 0.8333, 0.3458], ["N", 1.0, 0.3333, 0.3458], ["H", 0.3333, 1.0, 0.3251], ["H", 0.1667, 0.1667, 0.3251], ["H", 0.3333, 0.5, 0.3251], ["H", 0.5, 0.8333, 0.3251], ["H", 0.6667, 0.6667, 0.3251], ["H", 0.6667, 0.1667, 0.3251], ["H", 0.8333, 0.5, 0.3251], ["H", 0.0, 0.8333, 0.3251], ["H", 1.0, 0.3333, 0.3251], ["Ga", 0.0031, 0.5043, 0.9971], ["Ga", 0.1755, 0.836, 0.9984], ["Ga", 0.0004, 0.9945, 0.9969], ["Ga", 0.1652, 0.33, 0.9987], ["Ga", 0.333, 0.665, 0.9965], ["Ga", 0.3272, 0.1643, 0.9969], ["Ga", 0.4977, 0.4972, 0.9977], ["Ga", 0.6658, 0.8365, 0.0076], ["Ga", 0.5039, 0.0046, 0.9988], ["Ga", 0.6638, 0.3316, 0.9961], ["Ga", 0.8351, 0.6667, 0.0065], ["Ga", 0.8352, 0.1719, 0.0068], ["N", 0.1705, 0.6678, 0.0123], ["N", 0.3379, 0.0047, 0.0125], ["N", 0.1604, 0.1612, 0.0125], ["N", 0.3335, 0.4995, 0.0119], ["N", 0.4973, 0.8321, 0.0132], ["N", 0.4985, 0.332, 0.0116], ["N", 0.6673, 0.6684, 0.0134], ["N", 0.8363, 0.0025, 0.013], ["N", 0.6684, 0.1707, 0.0136], ["N", 0.8313, 0.4973, 0.0121], ["N", 0.0041, 0.8327, 0.013], ["N", 0.0016, 0.3382, 0.0133], ["Ga", 0.1677, 0.6672, 0.0515], ["Ga", 0.3336, 0.0016, 0.0517], ["Ga", 0.167, 0.1666, 0.0516], ["Ga", 0.3333, 0.5003, 0.0514], ["Ga", 0.4959, 0.8326, 0.0529], ["Ga", 0.499, 0.3321, 0.0511], ["Ga", 0.6648, 0.6642, 0.0539], ["Ga", 0.8363, 0.0013, 0.0538], ["Ga", 0.6646, 0.1674, 0.053], ["Ga", 0.833, 0.4966, 0.0523], ["Ga", 0.0033, 0.8353, 0.0528], ["Ga", 0.0031, 0.3367, 0.0529], ["N", 0.0, 0.5, 0.0657], ["N", 0.1667, 0.8333, 0.0657], ["N", 0.0, 0.0, 0.0657], ["N", 0.1667, 0.3333, 0.0657], ["N", 0.3333, 0.6667, 0.0657], ["N", 0.3333, 0.1667, 0.0657], ["N", 0.5, 0.5, 0.0657], ["N", 0.6667, 0.8333, 0.0657], ["N", 0.5, 0.0, 0.0657], ["N", 0.6667, 0.3333, 0.0657], ["N", 0.8333, 0.6667, 0.0657], ["N", 0.8333, 0.1667, 0.0657], ["Ga", 0.0, 0.5, 0.1055], ["Ga", 0.1667, 0.8333, 0.1055], ["Ga", 0.0, 0.0, 0.1055], ["Ga", 0.1667, 0.3333, 0.1055], ["Ga", 0.3333, 0.6667, 0.1055], ["Ga", 0.3333, 0.1667, 0.1055], ["Ga", 0.5, 0.5, 0.1055], ["Ga", 0.6667, 0.8333, 0.1055], ["Ga", 0.5, 0.0, 0.1055], ["Ga", 0.6667, 0.3333, 0.1055], ["Ga", 0.8333, 0.6667, 0.1055], ["Ga", 0.8333, 0.1667, 0.1055], ["N", 0.1667, 0.6667, 0.1185], ["N", 0.3333, 1.0, 0.1185], ["N", 0.1667, 0.1667, 0.1185], ["N", 0.3333, 0.5, 0.1185], ["N", 0.5, 0.8333, 0.1185], ["N", 0.5, 0.3333, 0.1185], ["N", 0.6667, 0.6667, 0.1185], ["N", 0.8333, 1.0, 0.1185], ["N", 0.6667, 0.1667, 0.1185], ["N", 0.8333, 0.5, 0.1185], ["N", 0.0, 0.8333, 0.1185], ["N", 1.0, 0.3333, 0.1185], ["Ga", 0.1667, 0.6667, 0.1582], ["Ga", 0.3333, 1.0, 0.1582], ["Ga", 0.1667, 0.1667, 0.1582], ["Ga", 0.3333, 0.5, 0.1582], ["Ga", 0.5, 0.8333, 0.1582], ["Ga", 0.5, 0.3333, 0.1582], ["Ga", 0.6667, 0.6667, 0.1582], ["Ga", 0.8333, 1.0, 0.1582], ["Ga", 0.6667, 0.1667, 0.1582], ["Ga", 0.8333, 0.5, 0.1582], ["Ga", 0.0, 0.8333, 0.1582], ["Ga", 1.0, 0.3333, 0.1582], ["N", 0.0, 0.5, 0.1712], ["N", 0.1667, 0.8333, 0.1712], ["N", 0.0, 0.0, 0.1712], ["N", 0.1667, 0.3333, 0.1712], ["N", 0.3333, 0.6667, 0.1712], ["N", 0.3333, 0.1667, 0.1712], ["N", 0.5, 0.5, 0.1712], ["N", 0.6667, 0.8333, 0.1712], ["N", 0.5, 0.0, 0.1712], ["N", 0.6667, 0.3333, 0.1712], ["N", 0.8333, 0.6667, 0.1712], ["N", 0.8333, 0.1667, 0.1712], ["Ga", 0.0, 0.5, 0.2109], ["Ga", 0.1667, 0.8333, 0.2109], ["Ga", 0.0, 0.0, 0.2109], ["Ga", 0.1667, 0.3333, 0.2109], ["Ga", 0.3333, 0.6667, 0.2109], ["Ga", 0.3333, 0.1667, 0.2109], ["Ga", 0.5, 0.5, 0.2109], ["Ga", 0.6667, 0.8333, 0.2109], ["Ga", 0.5, 0.0, 0.2109], ["Ga", 0.6667, 0.3333, 0.2109], ["Ga", 0.8333, 0.6667, 0.2109], ["Ga", 0.8333, 0.1667, 0.2109], ["N", 0.1667, 0.6667, 0.2239], ["N", 0.3333, 1.0, 0.2239], ["N", 0.1667, 0.1667, 0.2239], ["N", 0.3333, 0.5, 0.2239], ["N", 0.5, 0.8333, 0.2239], ["N", 0.5, 0.3333, 0.2239], ["N", 0.6667, 0.6667, 0.2239], ["N", 0.8333, 1.0, 0.2239], ["N", 0.6667, 0.1667, 0.2239], ["N", 0.8333, 0.5, 0.2239], ["N", 0.0, 0.8333, 0.2239], ["N", 1.0, 0.3333, 0.2239], ["H", 0.3333, 1.0, 0.2446], ["H", 0.1667, 0.1667, 0.2446], ["H", 0.3333, 0.5, 0.2446], ["H", 0.5, 0.8333, 0.2446], ["H", 0.6667, 0.6667, 0.2446], ["H", 0.6667, 0.1667, 0.2446], ["H", 0.8333, 0.5, 0.2446], ["H", 0.0, 0.8333, 0.2446], ["H", 1.0, 0.3333, 0.2446], ["O", 0.1336, 0.3196, 0.963], ["Nd", 0.6541, 0.9349, 0.7367], ["O", 0.8481, 0.1461, 0.6083], ["O", 0.8362, 0.6225, 0.7741], ["Nd", 0.6919, 0.2541, 0.7061], ["O", 0.4683, 0.3788, 0.8422], ["O", 0.5341, 0.5258, 0.9619], ["O", 0.3354, 0.1671, 0.6107], ["O", 0.9627, 0.8779, 0.6622], ["O", 0.4531, 0.6732, 0.9004], ["O", 0.7587, 0.7096, 0.916], ["Nd", 0.0163, 0.5857, 0.7557], ["O", 0.8593, 0.8254, 0.719], ["O", 0.8598, 0.8318, 0.8141], ["Nd", 0.3378, 0.2561, 0.8058], ["Nd", 0.2876, 0.8872, 0.8161], ["O", 0.2704, 0.0643, 0.6891], ["O", 0.4611, 0.2302, 0.7722], ["O", 0.4708, 0.5074, 0.6054], ["Nd", 0.1019, 0.1425, 0.931], ["O", 0.5136, 0.8246, 0.6524], ["O", 0.1912, 0.8548, 0.9622], ["O", 0.9217, 0.3882, 0.7889], ["Nd", 0.1559, 0.4927, 0.9331], ["O", 0.3652, 0.328, 0.6737], ["O", 0.6707, 0.3593, 0.6068], ["Nd", 0.5118, 0.3838, 0.6343], ["Nd", 0.0308, 0.5941, 0.874], ["O", 0.1649, 0.703, 0.912], ["O", 0.5049, 0.5098, 0.7879], ["Nd", 0.7938, 0.2886, 0.6312], ["O", 0.4843, 0.2682, 0.7164], ["Nd", 0.5171, 0.1851, 0.8604], ["Nd", 0.6114, 0.4496, 0.7535], ["O", 0.517, 0.9793, 0.6084], ["Nd", 0.5781, 0.7299, 0.937], ["O", 0.0096, 0.5188, 0.9611], ["O", 0.9627, 0.2502, 0.9149], ["Si", 0.51, 0.8356, 0.62], ["Nd", 0.3878, 0.6037, 0.7616], ["O", 0.9587, 0.9454, 0.9617], ["Nd", 0.3212, 0.8251, 0.6992], ["O", 0.3535, 0.6756, 0.9594], ["Nd", 0.4806, 0.3248, 0.9336], ["O", 0.5466, 0.8251, 0.7755], ["O", 0.1858, 0.9618, 0.7833], ["Nd", 0.3899, 0.4824, 0.8737], ["O", 0.3649, 0.703, 0.6067], ["O", 0.4899, 0.5265, 0.7298], ["O", 0.2165, 0.6628, 0.7881], ["Nd", 0.1698, 0.6256, 0.6361], ["O", 0.9859, 0.4669, 0.6085], ["O", 0.0052, 0.9786, 0.6078], ["O", 0.8106, 0.4798, 0.7229], ["Nd", 0.0015, 0.9001, 0.8557], ["Nd", 0.9235, 0.2229, 0.8681], ["Nd", 0.8586, 0.663, 0.6893], ["O", 0.1605, 0.7763, 0.6638], ["O", 0.8439, 0.9922, 0.8597], ["Nd", 0.1365, 0.4868, 0.8175], ["O", 0.6115, 0.9397, 0.9185], ["O", 0.4804, 0.1313, 0.9104], ["O", 0.0644, 0.9402, 0.9028], ["Nd", 0.7095, 0.1759, 0.9271], ["O", 0.8423, 0.1778, 0.7235], ["O", 0.5347, 0.2209, 0.6673], ["Nd", 0.8475, 0.97, 0.6377], ["O", 0.9232, 0.4087, 0.8409], ["Nd", 0.6742, 0.5805, 0.8228], ["O", 0.1557, 0.7932, 0.7301], ["Nd", 0.1735, 0.9616, 0.6376], ["O", 0.8006, 0.1644, 0.8186], ["O", 0.1664, 0.4687, 0.8649], ["O", 0.8374, 0.9974, 0.7705], ["Nd", 0.0441, 0.3583, 0.6937], ["Nd", 0.4614, 0.5802, 0.6876], ["Si", 0.4115, 0.2212, 0.6868], ["O", 0.4856, 0.9642, 0.8446], ["O", 0.5427, 0.006, 0.9637], ["Nd", 0.3137, 0.0627, 0.7441], ["O", 0.6479, 0.8331, 0.6069], ["Nd", 0.7119, 0.924, 0.8109], ["O", 0.5736, 0.7049, 0.8425], ["Si", 0.815, 0.3182, 0.8156], ["O", 0.2357, 0.546, 0.6739], ["O", 0.1198, 0.1157, 0.7422], ["Si", 0.7516, 0.5903, 0.8952], ["Nd", 0.002, 0.23, 0.7627], ["O", 0.285, 0.0749, 0.8386], ["O", 0.1131, 0.446, 0.7378], ["O", 0.7133, 0.1759, 0.88], ["Nd", 0.5999, 0.8852, 0.8729], ["O", 0.8792, 0.3864, 0.6718], ["O", 0.291, 0.3319, 0.9104], ["Nd", 0.3677, 0.9006, 0.931], ["O", 0.961, 0.1414, 0.6704], ["O", 0.6581, 0.3129, 0.9599], ["Nd", 0.9511, 0.8649, 0.7701], ["O", 0.5934, 0.4611, 0.8933], ["O", 0.6552, 0.5766, 0.6674], ["Nd", 0.0307, 0.0265, 0.7002], ["O", 0.8254, 0.6575, 0.8655], ["O", 0.6779, 0.3313, 0.8201], ["O", 0.1071, 0.7596, 0.8433], ["O", 0.5088, 0.0235, 0.722], ["O", 0.8619, 0.5468, 0.9079], ["O", 0.4556, 0.7417, 0.718], ["Nd", 0.9973, 0.7668, 0.9335], ["O", 0.1757, 0.331, 0.7967], ["O", 0.1548, 0.8007, 0.6073], ["O", 0.2989, 0.17, 0.9607]]}, "definitions": "The barrier for holes is the channel's valence edge less the insulator's, and that for electrons is the insulator's conduction edge less the channel's. By our own rule, the glass's valence edge passes over one filled level for every 20 anions, which in oxides usually puts it 0.2 to 0.7 eV under the highest, and with nitrogen can put it further. Its conduction edge passes over up to as many empty levels that are spread over fewer than ten atoms.", "run_times": ["r²SCAN and HSE06 on the channel's crystal in our DFT code (4 atoms): 11 s on 16 vCPUs (Intel Xeon).", "melt, quench and vibrations of the glass with PET-MAD, 6 runs (97 atoms): 2,297 to 3,322 s each on 4 vCPUs (AMD EPYC).", "r²SCAN relaxation of the glass in our DFT code, 6 runs (97 atoms): 269 to 788 s each on 16 vCPUs (Intel Xeon).", "levels of the glass in our DFT code, once with HSE06 and twice with dielectric-dependent PBE0, 6 runs (97 atoms): 354 to 674 s each on 16 vCPUs (Intel Xeon).", "melt and quench of the insulator on the channel with PET-MAD, 10 runs (279 atoms): 1,305 to 2,362 s each on 16 vCPUs (AMD EPYC).", "r²SCAN relaxation of the stack in our DFT code, 10 runs (369 atoms): 672 to 2,217 s each on 16 vCPUs (Intel Xeon)."]}